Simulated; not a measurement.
{"formula": "LiCrAl6", "space_group": "P4/mmm", "property": "optical response and colour of a metal", "method": {"name": "r²SCAN", "program": "dft", "known_error": "In our tests on 21 metals, its reflectance near 633 nm missed the measured one by 4 percentage points in the median, but by 19 to 28 in copper, TiN and AuAl₂, and in an earlier test by 38 in VN."}, "notes": ["The spectrum is that of independent particles, without local fields or spin–orbit coupling. The free electrons' damping isn't calculated, but taken as 0.1 eV. The transitions between bands are smeared by 0.1 eV, and their lifetimes, which would smooth peaks and dips, are left out.", "A reflectance is a flat surface's at normal incidence, and the colour is that of its mirror reflection in daylight. They and ε are means over polarisations. The film is free-standing and has that mean ε, and the sunlight is AM1.5G. The sphere is far smaller than the wavelength, and a value for a range is a mean over photon energy.", "These are the figures of the magnetic order that is given, and can change much with that order. The plasma energy and colour can be far off if the moments are false.", "The lowest plasmon is taken as the first energy at which ε₁ rises through zero with an ε₂ under 2, or under 5 if that zero is sharp. The strongest peak of energy loss can lie far higher. Over 8 eV ε₁ often grazes zero, so the plasmon can be many eV wide, and another zero could have counted. Its energy hasn't been tested against measurement.", "The remaining notes are on the crystal's structure and ground state.", "r²SCAN puts the magnetic metals Cr, Fe and Co too low in energy beside many of their compounds, so one that has been made can seem unstable, most of all where that element is among its competing phases.", "A non-collinear magnetic order, of which none was calculated, may be lower.", "r²SCAN can give a metal moments that are too large, or that the real one lacks, and can choose the wrong order."], "values": {"unscreened_plasma_energy_of_free_electrons_eV": 3.79, "least_unscreened_plasma_energy_over_polarisations_eV": 3.64, "polarisation_of_plasmon_and_onset": "none, as they are those of the mean ε", "lowest_plasmon_eV": 15.91, "interband_onset_eV": null, "reflectance_percent": {"450 nm": 65, "550 nm": 67, "633 nm": 66, "650 nm": 66}, "permittivity_at_633_nm": {"ε1": -3.6, "ε2": 43}, "interband_ε2": {"0.5 eV": 43, "0.75 eV": 56, "1 eV": 48, "1.25 eV": 58, "1.5 eV": 52, "2 eV": 42, "3 eV": 24, "5 eV": 7.1}, "plasmonic_quality_−ε1/ε2_at_633_nm": 0.08, "colour_CIELAB": {"L*": 86, "a*": -1, "b*": 1, "C*": 1}, "sunlight_absorbed_by_an_opaque_piece_percent": 34, "daylight_through_a_10_nm_film_percent": 10, "width_of_hyperbolic_range_eV": 0.0, "absorption_of_a_small_sphere_in_water_um2_per_um3": {"400 to 700 nm": 8.3, "700 to 1350 nm": 2.5}, "mean_interband_ε2_from_800_to_2500_nm": 53}, "structure": {"cell": {"a": 5.598, "c": 3.888}, "sites": [["Li", "1a", 0, 0, 0], ["Cr", "1c", 0.5, 0.5, 0], ["Al", "2f", 0, 0.5, 0], ["Al", "4k", 0.2521, 0.2521, 0.5]], "relaxed_in": "r²SCAN", "starting_structure": "a calculated one from the Alexandria database"}, "ground_state": {"method": "r²SCAN", "program": "dft", "energy_above_hull_meV_per_atom": 10, "magnetic_order": "antiferromagnetic"}, "notes_on_the_results": {"notes": ["The free electrons' plasma energy is 3.79 eV (3.9 across c and 3.6 along c). The mean ε₁ first rises through zero at 0.43 eV, but with an ε₂ of 52 that is too damped to count as a plasmon. The lowest zero that is sharp, or has little loss, is the plasmon at 15.91 eV.", "Up to 8 eV, the mean ε₂ of the transitions between bands has a local peak of 58 at 1.3 eV. It is already over 1 at 0.3 eV, the lowest energy that is looked at, so no onset is given. A clear window, in which it stays under 1 just above the plasmon, is looked for only where the plasmon lies under 5 eV.", "At 633 nm, depending on the polarisation, it reflects 68% across c and 63% along c, a contrast of 5 points.", "The absorption of a small sphere of it in water has no strong, clear peak between 0.5 and 5 eV, but rises to 45 μm² per μm³ by 5 eV. The sphere's plasmon needs ε₁ near −3.5 and a small ε₂.", "From 1.31 eV to 1.82 eV, ε₁ is negative for one polarisation and positive for another, and that is the widest of several such stretches. But to count as hyperbolic it has to be larger in size than ε₂ in both, and no such range is 0.05 eV wide. Within that stretch it comes nearest at 1.50 eV, where ε is 13 + 55i across c and −11 + 48i along c."]}, "run_times": {"this_property": ["r²SCAN single point with independent-particle optics (16 atoms, 392 k-points, 196-point k-mesh for the optics, 120 bands, k·p interpolation between the k-points, spin-polarised): 39 s on 16 vCPUs (Intel Xeon)."]}}